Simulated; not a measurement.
{"property": "cleavage", "host": "WSi2", "host_structure": "C11b", "plane": "(1 0 1)", "series": ["The cleavage of C11b WSi2", "The cleavage of C11b crystals on (1 0 1)"], "definition": "The work of separation is the energy to part the crystal at a cut, per unit area, and so is the sum of the two new faces' energies. The rigid one moves the two sides apart with no atom relaxed, and the traction is its slope with the opening. The cut is the one with the lowest relaxed work that was found in the plane's own cell, and the lowest work also counts any wider cell that was searched. Griffith's toughness is the stress intensity at which a sharp mode-I crack on this plane releases the lowest work, by anisotropic elasticity in plane strain. It is given as a range over the directions of the crack's front. It leaves out lattice trapping and plastic flow, so a ductile metal's real toughness is far higher. The z axis is the plane's normal, so a slab's upper face is (1 0 1).", "method": "r²SCAN in VASP 6.6.1 (a patched build), on 18 atoms that are 17.8 Å thick, in a cell of 3.21 × 4.51 Å at 69°, with about 12.5 Å of vacuum once they're apart. The learned potential PET-MAD ranked 4 cuts of the plane's own cell, and searched the lowest for other forms, in 70 relaxations from shakes and bursts of heat. It searched 2 doubled cells likewise, for reconstructions and stepped cuts, in 582 more. r²SCAN then relaxed the starts that are listed, and every value and structure here is DFT's. No atom was added or removed, and a reconstruction of a longer period would be missed. Proposed forms in which a layer peels off were left out, since in a metastable crystal they begin another phase. So were clean faces on which the search's heat or hard shakes had put an atom on another element's site, or sunk one metal below another, which takes diffusion. The slab's middle, with 4 of its atoms, was held as in the crystal. The rest was relaxed on 60 k-points, and the energy is on 144 k-points, with Methfessel–Paxton smearing of 0.2 eV and, where its faces differ, a dipole correction. A relaxation had that only if the slab has a gap and its two vacuum levels differ by over 1 eV. The closed cell has the same points in the plane, and its cut was opened by lengthening its third vector, with fewer points along that as it opens, which can move the curve's tail by up to 3% of the work. All values are from plane waves to 600 eV and the PAW datasets W_sv_GW and Si. Stresses were corrected for the basis's Pulay stress. Moments, parallel on each face, were tried on any d elements among the atoms that lose bonds. A magnetic state is given if it's over 4 meV lower, so where moments are just setting in, a traction can be too high by a few per cent of the peak. PBEsol, RPBE and r²SCAN+rVV10 repeated the key energies, and the traction at r²SCAN's peak, as single points on its structures, strained to their own lattices, but for r²SCAN+rVV10, which is on r²SCAN's. The other functionals had the starting moments of r²SCAN's magnetic states, and tried no others. Bader's charges are from critic2. Neighbours are listed out to 3.14 Å, or to 1.22 times the nearest one's distance if that is more, and gaps are those on the k-mesh. There is no spin–orbit coupling, zero-point motion or temperature.", "known_errors": "The main method missed its check against published measurements, most of them taken from abstracts or at second hand: Griffith's toughness was off by 64% (1.3 MPa√m) at the median of 12 measured planes of metallic crystals, and too low in 9, as plastic flow adds to the real one, and the order was right in 60% of the pairs whose measurements differ by over 30%. The plane of lowest toughness was one that is seen to cleave most readily in 36 of 47 crystals. In a sample of planes, a finer k-mesh or a thicker slab moved the work by under 1%, but by 3% where a face reconstructs deeply. Single points in a second code, our DFT code, on the same structures gave most works within 2%, and all within about 4%. With dispersion a slab still attracts its images: twice the vacuum raised such functionals' works by up to 0.013 J/m², which is 3% of a layered crystal's. A harder search of the wider cells was then added wherever a wider form competes, except in metallic elements, but such a plane may have a still lower one. The traction is that of the cut of the lowest rigid work, and on the learned potential another cut's peak is over 10% lower in 4% of planes.", "rigid_work_of_separation_J_per_m2": {"r2SCAN": 4.85, "PBEsol": 5.12, "RPBE": 4.17, "r2SCAN+rVV10": 5.43}, "relaxed_work_of_separation_J_per_m2": {"r2SCAN": 4.55, "PBEsol": 4.86, "RPBE": 3.91, "r2SCAN+rVV10": 5.13}, "agreement_on_the_lowest_work": "The methods span 1.22 J/m², or 26% of their mean size.", "peak_traction_GPa": {"r2SCAN": 41.6, "PBEsol": 40.8, "RPBE": 36.8, "r2SCAN+rVV10": 42.6}, "agreement_on_the_traction": "The methods span 5.8 GPa, or 14% of their mean size.", "opening_at_the_peak_r2SCAN_ang": 0.55, "Griffith_toughness_r2SCAN_MPa_sqrt_m": [1.47, 1.48], "stiffness_along_the_normal_r2SCAN_GPa": 481, "cut": {"bonds_broken_in_the_cell": "1 Si–Si of 2.58 Å, 4 W–Si of 2.61 Å, 2 Si–Si of 2.63 Å", "outermost_atoms": "1 Si on both faces", "gap_between_its_atomic_planes_ang": 0.98, "bonds_broken_per_nm2": 51.7, "rigid_work_per_broken_bond_r2SCAN_eV": 0.59}, "perfect_crystal_r2SCAN": {"space_group": "I4/mmm (139)", "conventional_cell_to_which_the_indices_refer": {"a_ang": 3.211, "c_ang": 7.8}, "atoms": [{"element": "Si", "neighbours_ang": "1 Si at 2.576, 5 W at 2.611, 4 Si at 2.628", "bader_charge_e": -0.03}, {"element": "W", "neighbours_ang": "10 Si at 2.611", "bader_charge_e": 0.06}]}, "rigid_opening_r2SCAN": {"columns": ["opening_ang", "energy_J_per_m2", "traction_GPa"], "rows": ["0 | 0.0 | -0.01", "0.15 | 0.18 | 22.2", "0.3 | 0.619 | 35.0", "0.45 | 1.193 | 40.6", "0.55 | 1.604 | 41.6", "0.6 | 1.812 | 41.4", "0.8 | 2.606 | 37.1", "1.05 | 3.412 | 26.9", "1.4 | 4.076 | 12.2", "1.9 | 4.45 | 4.54", "2.6 | 4.664 | 2.0", "3.6 | 4.789 | 0.7", "apart | 4.846 | –"]}, "starts_on_the_coarser_mesh_r2SCAN": [{"start": "the rigid cut", "work_J_per_m2": 4.55, "ended": "as the one given"}, {"start": "a shake of the best", "work_J_per_m2": 4.55}], "relaxed_slab_r2SCAN": {"work_function_eV": 5.14, "outermost_atoms_of_either_face": [{"element": "Si", "depth_ang": 0.0, "moved_outwards_ang": -0.12, "moved_sideways_ang": 0.1, "neighbours_ang": "2 Si at 2.523, 2 W at 2.572, 1 W at 2.630, 1 Si at 3.052", "bader_charge_e": -0.13}, {"element": "W", "depth_ang": 0.96, "moved_outwards_ang": -0.08, "moved_sideways_ang": 0.06, "neighbours_ang": "4 Si at 2.548, 2 Si at 2.572, 1 Si at 2.593, 1 Si at 2.630, 1 W at 3.137", "bader_charge_e": 0.16}, {"element": "Si", "depth_ang": 1.83, "moved_outwards_ang": 0.05, "moved_sideways_ang": 0.04, "neighbours_ang": "2 Si at 2.523, 2 W at 2.546, 1 W at 2.593, 3 Si at 2.617, 2 W at 2.666", "bader_charge_e": -0.07}], "structure": {"cell_ang": [[3.211, 0.0, 0.0], [1.605, 4.218, 0.0], [0.0, 0.0, 29.3]], "atoms_ang": ["Si 0.000 -4.701 6.368", "W 0.000 1.284 7.324", "Si 0.000 -1.158 8.193", "Si 0.000 -3.568 9.202", "W 0.000 2.456 10.234", "Si 0.000 0.042 11.196", "Si 0.000 -2.355 12.183", "W 0.000 3.666 13.182", "Si 0.000 1.250 14.176", "Si 0.000 -1.131 15.157", "W 0.000 4.888 16.151", "Si 0.000 2.474 17.151", "Si 0.000 0.077 18.138", "W 0.000 6.098 19.099", "Si 0.000 3.687 20.131", "Si 0.000 1.277 21.140", "W 0.000 7.270 22.009", "Si 0.000 4.820 22.966"]}}, "run_times": ["r²SCAN relaxation of the crystal, in VASP (3 atoms): 480 s on 16 vCPUs (AMD EPYC).", "a search of cuts and their faces on the learned potential PET-MAD (18 atoms): 116 s on 16 vCPUs (Intel Xeon).", "r²SCAN relaxation of a slab, in VASP (18 atoms): 1,000 s on 16 vCPUs (AMD EPYC).", "r²SCAN trial of moments, in VASP (18 atoms): 1,084 s on 16 vCPUs (AMD EPYC).", "r²SCAN relaxation of a slab, from a shake, in VASP (18 atoms): 754 s on 16 vCPUs (Intel Xeon).", "r²SCAN single point of the closed cell, in VASP (18 atoms): 455 s on 16 vCPUs (AMD EPYC).", "r²SCAN single point of a slab, in VASP, 2 runs (18 atoms): 448 to 1,819 s each on 16 vCPUs (AMD EPYC).", "r²SCAN single point of a partly opened cut, in VASP, 11 runs (18 atoms): 372 to 689 s each on 16 vCPUs (AMD EPYC, Intel Xeon).", "PBEsol relaxation of the crystal, in VASP (3 atoms): 55 s on 16 vCPUs (AMD EPYC).", "PBEsol single point of the closed cell, in VASP (18 atoms): 221 s on 16 vCPUs (AMD EPYC).", "PBEsol single point of a slab, in VASP, 2 runs (18 atoms): 190 to 267 s each on 16 vCPUs (AMD EPYC, Intel Xeon).", "PBEsol single point of a partly opened cut, in VASP (18 atoms): 209 s on 16 vCPUs (AMD EPYC).", "RPBE relaxation of the crystal, in VASP (3 atoms): 82 s on 16 vCPUs (AMD EPYC).", "RPBE single point of the closed cell, in VASP (18 atoms): 392 s on 16 vCPUs (AMD EPYC).", "RPBE single point of a slab, in VASP, 2 runs (18 atoms): 270 to 311 s each on 16 vCPUs (AMD EPYC).", "RPBE single point of a partly opened cut, in VASP (18 atoms): 182 s on 16 vCPUs (AMD EPYC).", "r²SCAN+rVV10 single point of the closed cell, in VASP (18 atoms): 546 s on 16 vCPUs (AMD EPYC).", "r²SCAN+rVV10 single point of a slab, in VASP, 2 runs (18 atoms): 1,047 to 1,139 s each on 16 vCPUs (AMD EPYC).", "r²SCAN+rVV10 single point of a partly opened cut, in VASP (18 atoms): 451 s on 16 vCPUs (AMD EPYC).", "a search of faces in a wider cell on the learned potential PET-MAD, 4 runs (36 atoms): 318 to 756 s each on 16 vCPUs (AMD EPYC).", "r²SCAN phonons and stiffness of the unstrained crystal, in VASP (24 atoms): 1,461 s on 32 vCPUs (AMD EPYC)."]}